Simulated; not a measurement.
{"formula": "La4NiZn", "space_group": "P2_1/m", "property": "plasma frequency and Fermi velocity", "method": {"name": "r²SCAN", "program": "The DFT code and BoltzTraP2 26.3.1", "known_error": "In our tests on 28 metals, its plasma frequencies missed the measured ones by 13% in the median and were mostly too high, most of all in the magnets Fe and FeSn, at 1.7 and 2.6 times the measured."}, "notes": ["BoltzTraP2 interpolated the bands from 3202 irreducible k-points. The sums over the Fermi surface are at 300 K, without spin–orbit coupling. The plasma frequency is Drude's, unscreened. All electrons are taken to have one mean free path λ, which isn't calculated. Correlations that make electrons heavier are left out.", "These are the figures of the magnetic order that is given, and can change much with that order."], "caution": "The crystal's structure or ground state is in some doubt; see the notes after the results.", "values": {"plasma_frequency_eV": 2.57, "rms_fermi_velocity_1e5_m_per_s": 2.78, "resistivity_times_mean_free_path_1e-16_ohm_m2": 22.2, "lowest_plasma_frequency_eV": 2.46, "highest_plasma_frequency_eV": 2.74, "resistivity_times_mean_free_path_along_best_axis_1e-16_ohm_m2": 20.0, "resistivity_times_mean_free_path_along_worst_axis_1e-16_ohm_m2": 24.9, "spin_polarisation_of_current_percent": 1}, "structure": {"cell": {"a": 6.479, "b": 7.191, "c": 8.157, "beta": 108.78}, "sites": [["La", "2e", 0.0612, 0.25, 0.4165], ["La", "2e", 0.0765, 0.25, 0.8742], ["La", "4f", 0.4826, 0.0023, 0.27], ["Ni", "2e", 0.7124, 0.25, 0.5519], ["Zn", "2e", 0.7126, 0.25, 0.0565]], "relaxed_in": "r²SCAN", "starting_structure": "a calculated one from the Alexandria database"}, "ground_state": {"method": "r²SCAN", "program": "dft", "energy_above_hull_meV_per_atom": 56, "magnetic_order": "ferromagnetic"}, "notes_on_the_results": {"notes": ["The plasma frequency is 2.74 eV at 13° from the normal to the ab plane, 2.50 at 13° from a and 2.46 along b, with a root mean square of 2.57.", "The resistivity times λ is 20.0 × 10⁻¹⁶ Ω m² at 6° from [101], 22.2 at 20° from [10−1] and 24.9 along b, with a harmonic mean of 22.2.", "The mean plasma frequency is 1.82 eV for the majority spin and 1.81 eV for the minority spin, which add in squares. In these sums the two spins have 0.47 and 0.51 states per eV and atom, with root-mean-square velocities of 2.84 and 2.72 × 10⁵ m/s. With one relaxation time, the current's spin polarisation is 1%, in favour of the majority spin.", "The remaining notes are on the crystal's structure and ground state.", "DFT often gives a metal weak moments that the real one lacks, so this one's may not be real."]}, "run_times": {"this_property": ["r²SCAN single point with band energies, 14 runs (12 atoms, 252 k-points, spin-polarised): from 1.7 min (bands at 640 k-points) to 4.0 min (bands at 611 k-points) on 16 vCPUs, summing to 42 min.", "BoltzTraP2, band interpolation and Boltzmann transport, 4 runs (12 atoms): from 7 s (20 bands, 445 irreducible k-points) to 13 s (21 bands, 1,222 irreducible k-points) on 4 vCPUs (Intel Xeon), summing to 37 s.", "BoltzTraP2, band interpolation and Boltzmann transport (12 atoms, 21 bands, 3,202 irreducible k-points): 31 s on 32 vCPUs (Intel Xeon).", "Together these used 11 vCPU-hours."]}}